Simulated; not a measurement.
{"property": "capture of carriers at a defect's level", "host": "Hf₀.₅Zr₀.₅O₂ in hafnia's polar orthorhombic form, with Hf and Zr in alternate (001) planes", "formula": "HfZrO4", "space_group": "Pc", "defect": "F on a site of O next to Ta on a site of Hf", "symbol": "F_O–Ta_Hf", "level": "(0/-1)", "lies_on": "site 2 of O's 4 kinds (2 Hf and 1 Zr at a mean 2.11 Å in the crystal)", "method": "Every value is calculated by DFT, and not measured, in our plane-wave PAW DFT code. Each is under its method's name: the screened hybrid HSE06; DD-r²SCAN, which is r²SCAN with a share of 1/ε∞ = 0.205 of unscreened exact exchange; the middle-range hybrid HISS; or plain r²SCAN, whose gap is too narrow. The cell has 144 sites, on r²SCAN's lattice, with one mean-value k-point and smooth cutoffs centred on 510 eV (HSE06 and HISS) and 570 eV (DD-r²SCAN and r²SCAN). Each charge's start came from a search of many sites, shapes and spins in r²SCAN and HSE06, on an earlier build. HSE06 relaxed those starts. To find two states that a downhill path joins, one charge's structure is then given the other charge and relaxed. Each method relaxed both states at those spins, and followed each along the line through the minima, with closed shells kept unpolarised. Lower electronic states were searched for at both minima's structures, and not at the other points. The points take a looser SCF tolerance than the default, which moved a test's energy by under 0.2 meV. Where the carrier leaves its orbital on the defect, the difference of the two curves is extended as a straight line. Levels have Kumagai and Oba's correction (Phys. Rev. B 89, 195205), and count from that method's own band edges. The ions beyond the cell are added, as a second vibration that a point charge displaces, to the relaxation energies, Huang–Rhys factors, light, barriers and cross-sections. Cross-sections follow Alkauskas, Yan and Van de Walle (Phys. Rev. B 90, 075202), on each method's anharmonic curves. All take HSE06's electron–phonon coupling with the bands within 26 meV of the edge, uncorrected for the cell's charge, and a point charge's Sommerfeld factor at HSE06's harmonic mean mass. That analysis is by our own code. There is no spin–orbit coupling, dispersion term, vibrational entropy or narrowing of the gap by vibrations.", "lab_check": {"result": "This kind missed most of the marks that were set before it was compared with measurements. Only its levels passed. The figures are HSE06's, mostly for Si, Ge and GaN, and no gate oxide or silicon nitride was checked.", "levels": "Passed in HSE06 and DD-r²SCAN, and missed in the other two. 55 of 57 were found, and missed by 0.13 eV on average (10% of the gap), and by up to 0.67. DD-r²SCAN's missed by 0.13, HISS's by 0.18 and r²SCAN's by 0.28. Differences within a host missed by 0.14 eV, which is 90% of their mean size, though those over 0.2 eV had the right sign in 93% of pairs. The only three in oxides (Ga₂O₃ and ZnO) were all about 0.4 eV too shallow (34 to 71% of their depth). HSE06's gaps of GaN and AlN are 8% too narrow, and the other hybrids' 5 to 16% too wide. Oxides' gaps may be further off.", "relaxation_energies": "Missed. 20 were too large by 0.17 eV on average (53% of the measured mean), as an offset and not a factor, and the other hybrids' were larger still. In GaN about 0.07 eV of that comes from how the measured ones are defined. Changes within a host were good to 28%, and those over 0.1 eV had the right sign in 96% of pairs. Ten phonon energies were 37% too low, largely as they leave out the ions beyond the cell.", "light": "Missed. All 16 energies were too low, by 0.45 eV on average (17%; DD-r²SCAN's missed by 12% and HISS's by 11%) and by up to 1.3 in ZnO, though changes over 0.2 eV within a host all had the right sign. Ten widths in GaN were within 11% on average, but their order was unreliable.", "cross_sections": "Missed badly. 30 of 44 got a value. The 16 that release under three times their relaxation energy were off by a median factor of 10, and by up to 10⁵. The other 14 were off by a median factor of about 6,000, and by up to 10¹⁰ or more, nearly all too low, as were all 7 at attractive centres.", "barriers": "Missed. The cross-sections' own had a value for only 11, which missed by 0.02 eV on average, or as much as their size. Of the 16 classical barriers on the curves, 8 were under 0.1 eV, and the rest were 0.12 to 2.3 eV. So a high barrier or a small cross-section here doesn't show that the real capture is slow."}, "known_error": "A random sample, of 69 levels of 25 defects, was repeated in HSE06 in a cell about twice as large, at one k-point. In gaps over 2 eV the levels moved by 0.3% of the gap on average, the relaxation energies by 1.5% of their mean and the barriers by 5% of theirs. In narrower gaps those were 1.3%, 7% and 27%, the last mostly in a few cases. Cross-sections typically moved under twofold, but at worst by over 10⁵ (in Ge). By the later, fuller set of those repeats, about one in nine distances between the minima, and one in seven Huang–Rhys factors, moved by 10% or more. Searching 26 crossings in all coordinates changed their barriers by about 20% of their mean, and lowered 5 by over 0.1 eV. In a small cell, VASP's HSE06 repeated 172 sums of the two relaxation energies to 0.3% of their mean in the wider gaps, and to 0.5% in the narrower. In one more it ended in another electronic state, and was 55% higher. A barrier that rests on an extended curve is rough. Searching 61 defects again, with three times the random moves, found a lower state at 7 of their 183 stable charges (4%).", "definitions": "Q is the mass-weighted distance along the straight line from the higher charge's minimum (x = 0) to the lower's (x = 1). A charge's relaxation energy is its energy at the other's structure above its own minimum. Its phonon energy is from the cell's curvature along Q about that minimum, and its Huang–Rhys factor counts the phonons in its relaxation. A barrier on the curves is the least classical energy at which the two states meet, with the carrier at its band's edge. Tunnelling or a crossing off the line can make a real activation energy far lower, and a repulsive centre's field adds to it. Marcus's is (released − λ)²/4λ, for the mean relaxation energy λ, where the two are within twofold. A capture is inverted if it releases more than the final charge's relaxation energy. Light's energies are vertical ones, between the level and that band's edge. They're given where they lie in the gap and both charges keep the carrier on the defect, and don't show that it glows. A width is at half height, for a Gaussian. It takes one vibration along the line for all those in the cell, and so is narrower than they would give wherever soft and stiff ones both take part. A cross-section is for direct capture by many phonons alone, into one final structure, and is the coefficient over √(3kT/m), with the density-of-states mass. It leaves out capture through excited or hydrogen-like states, other vibrations, Auger capture and light, so a real one can be far larger. The carrier is taken to be in its band, though many oxides trap holes by themselves. A host's atom between the sites, with an empty site beside it, has sometimes just swung aside by about 1 Å, with its bonds whole. A small v is a vacancy.", "notes_with_values_in_HSE06_unless_they_name_another_method": ["In this host HSE06 traps a hole with no defect, about 0.35 eV from its band's edge. So a defect binds one only by as much as its level is deeper than that.", "Some of these results are doubtful; see the notes after them."], "band_gap_eV": {"HSE06": 5.62, "DD-r²SCAN": 6.33, "HISS": 6.49, "r²SCAN": 4.47}, "level_above_valence_band_eV": {"HSE06": 5.02, "DD-r²SCAN": 5.4, "HISS": 5.72, "r²SCAN": 4.22}, "distance_between_the_minima_u½Å": {"HSE06": 2.5, "DD-r²SCAN": 2.5, "HISS": 2.43, "r²SCAN": 2.47}, "longest_move_of_an_atom_Å": {"HSE06": 0.14, "DD-r²SCAN": 0.13, "HISS": 0.13, "r²SCAN": 0.14}, "part_of_each_relaxation_energy_from_ions_beyond_the_cell_eV": 0.29, "states": [{"charge": 0, "net_spin_μB": 0, "structure_in_HSE06": "One Ta lies 0.49 Å from a 7-fold site of Hf, with 5 O at 1.97 to 2.17 Å, 1 F at 2.24 Å and 1 Zr at 2.89 Å. One F lies on a 3-fold site of O, with 1 Ta at 2.24 Å, 1 Hf at 2.29 Å, 1 Zr at 2.37 Å and 8 O at 2.51 to 2.95 Å. Those two atoms are 2.24 Å apart.", "relaxation_energy_eV": {"HSE06": 0.98, "DD-r²SCAN": 1.02, "HISS": 1.04, "r²SCAN": 0.88}, "phonon_energy_meV": {"HSE06": 30, "DD-r²SCAN": 31, "HISS": 33, "r²SCAN": 28}, "Huang_Rhys_factor": {"HSE06": 26.0, "DD-r²SCAN": 27.0, "HISS": 27.0, "r²SCAN": 25.0}}, {"charge": -1, "net_spin_μB": 1, "structure_in_HSE06": "One Ta lies 0.63 Å from a 7-fold site of Hf, with 5 O at 2.02 to 2.26 Å, 1 F at 2.42 Å and 1 Zr at 2.79 Å. One F lies on a 3-fold site of O, with 1 Hf at 2.27 Å, 1 Zr at 2.27 Å, 1 Ta at 2.42 Å and 6 O at 2.51 to 2.86 Å. Those two atoms are 2.42 Å apart.", "relaxation_is_a_rough_one_from_an_extended_curve_in": "r²SCAN", "relaxation_energy_eV": {"HSE06": 0.84, "DD-r²SCAN": 0.89, "HISS": 0.91, "r²SCAN": 0.75}, "phonon_energy_meV": {"HSE06": 29, "DD-r²SCAN": 30, "HISS": 31, "r²SCAN": 26}, "Huang_Rhys_factor": {"HSE06": 22.0, "DD-r²SCAN": 24.0, "HISS": 23.0, "r²SCAN": 21.0}}], "electron_capture": {"reaction": "F_O–Ta_Hf(0) + e⁻ → F_O–Ta_Hf(-1)", "centre": "neutral", "energy_released_eV": {"HSE06": 0.6, "DD-r²SCAN": 0.94, "HISS": 0.78, "r²SCAN": 0.25}, "barrier_rests_on_an_extended_curve_in": "DD-r²SCAN and r²SCAN", "barrier_on_the_curves_eV": {"HSE06": 0.02, "DD-r²SCAN": 0.0, "HISS": 0.01, "r²SCAN": 0.09}, "Marcus's_barrier_eV": {"HSE06": 0.03, "DD-r²SCAN": 0.0, "HISS": 0.01, "r²SCAN": 0.1}, "absorbed_light_that_frees_the_carrier_eV": {"HSE06": 1.57, "DD-r²SCAN": 1.95, "HISS": 1.82, "r²SCAN": 1.13}, "direct_multiphonon_cross_section_at_300_K_cm²": {"HSE06": 1.5e-15, "DD-r²SCAN": 3.1e-15, "HISS": 2.3e-15, "r²SCAN": 9.3e-17}, "its_range_among_the_hybrids_in_decades": 0.3, "in_HSE06": {"coupling_eV_per_u½Å": 0.012, "coupling_taken_at": "F_O–Ta_Hf(-1)", "Sommerfeld_factor_at_300_K": 1.0, "coefficient_at_300_K_cm³_per_s": 1.3e-08, "cross_section_cm²": {"150 K": 2.1e-15, "450 K": 1.2e-15}, "its_activation_energy_near_300_K_eV": -0.01}}, "hole_capture": {"reaction": "F_O–Ta_Hf(-1) + h⁺ → F_O–Ta_Hf(0)", "centre": "attractive", "energy_released_eV": {"HSE06": 5.02, "DD-r²SCAN": 5.4, "HISS": 5.72, "r²SCAN": 4.22}, "barrier_on_the_curves_eV": {"HSE06": "over 2.5", "DD-r²SCAN": "over 2.5", "HISS": "over 2.5", "r²SCAN": "over 2.5"}, "Marcus's_barrier_eV": {"HSE06": "over 2.5", "DD-r²SCAN": "over 2.5", "HISS": "over 2.5", "r²SCAN": "over 2.5"}, "emitted_light_eV": {"HSE06": 4.05, "DD-r²SCAN": 4.38, "HISS": 4.67, "r²SCAN": 3.34}, "its_width_at_0_K_eV": {"HSE06": 0.5, "DD-r²SCAN": 0.52, "HISS": 0.53, "r²SCAN": 0.49}, "absorbed_light_that_frees_the_carrier_eV": {"DD-r²SCAN": 6.28}, "doubts_on_the_cross_section": "In HSE06 the capture releases over three times its relaxation energy, where one vibration gives far too little, and other routes usually take over. The coupling along the line is very weak, as it is where symmetry forbids it, so other vibrations, or a band just past the edge, may carry the capture. An attractive centre often captures much faster through its hydrogen-like states.", "direct_multiphonon_cross_section_at_300_K_cm²": {"HSE06": "under 1e-24", "DD-r²SCAN": "under 1e-24", "HISS": "under 1e-24", "r²SCAN": "under 1e-24"}, "in_HSE06": {"coupling_eV_per_u½Å": 0.003, "coupling_taken_at": "F_O–Ta_Hf(0)", "Sommerfeld_factor_at_300_K": 9.0}}, "agreement_between_methods": {"the_level_lies": {"in the gap's upper half": "HSE06, DD-r²SCAN, HISS and r²SCAN"}, "the_lower_barrier_on_the_curves_is": {"the electron's": "HSE06, DD-r²SCAN, HISS and r²SCAN"}, "the_electron's_capture_is": {"not inverted": "HSE06, HISS and r²SCAN", "inverted": "DD-r²SCAN"}, "the_hole's_capture_is": {"inverted": "HSE06, DD-r²SCAN, HISS and r²SCAN"}, "range_of_λ_among_the_hybrids_as_percent_of_its_mean": 7}, "atoms_in_HSE06": {"orbital_that_takes_the_carrier": "By Löwdin's projections at x = 0.5 and one k-point, which can make like atoms differ, it has 58% on Ta1 (mostly d) and 12% on Hf2 (mostly d), and 4% on the half of the atoms that is furthest from the defect.", "bonds_and_near_distances_that_change_most_Å_from_0_to_-1": ["Ta1–F1 2.238 → 2.417", "O9–Ta1 2.878 → 3.023", "Zr3–O2 2.217 → 2.111", "Zr1–F1 2.372 → 2.270", "Zr2–Ta1 2.894 → 2.793", "O5–Ta1 2.171 → 2.265"], "columns": "atom | place at x = 0, in Å from the defect's middle | move to x = 1, in Å | moments at x = 0 and 1, in μB | Bader charges likewise", "nearest_atoms": ["Ta1 | 0.62 -0.83 0.43 | 0.13 -0.03 0.04 | 0.00 0.59 | 2.39 2.04", "F1 | -0.62 0.83 -0.43 | -0.02 0.04 -0.08 | 0.00 0.01 | -0.83 -0.83", "O1 | 0.67 0.23 2.09 | -0.01 0.02 0.07 | 0.00 0.03 | -1.34 -1.34", "O2 | 1.30 -2.09 -1.01 | -0.03 -0.07 -0.10 | 0.00 0.05 | -1.39 -1.41", "O3 | 1.84 0.39 -0.69 | 0.03 -0.01 0.00 | 0.00 0.01 | -1.36 -1.37", "O4 | 1.39 -2.37 1.54 | 0.01 -0.07 0.03 | 0.00 0.03 | -1.36 -1.36", "O5 | -1.10 -1.74 1.38 | 0.00 -0.04 0.01 | 0.00 0.01 | -1.38 -1.38", "Hf1 | -2.51 1.95 0.23 | 0.01 0.00 -0.02 | 0.00 0.00 | 2.78 2.78", "Zr1 | -0.07 1.95 -2.44 | -0.01 -0.01 0.01 | 0.00 0.00 | 2.74 2.75", "O6 | -1.39 3.16 -1.09 | -0.01 0.04 -0.01 | 0.00 0.00 | -1.39 -1.39", "O7 | -3.27 0.26 -0.55 | -0.01 0.00 0.00 | 0.00 0.00 | -1.38 -1.38", "O8 | -1.92 0.96 1.99 | 0.00 0.00 -0.02 | 0.00 0.00 | -1.36 -1.36", "O9 | -1.50 -1.89 -1.21 | -0.03 -0.02 -0.01 | 0.00 0.00 | -1.35 -1.34", "Zr2 | 2.48 -0.78 2.65 | -0.01 0.01 0.02 | 0.00 -0.01 | 2.49 2.39", "Hf2 | 2.89 -3.13 0.18 | -0.04 0.06 0.00 | 0.00 0.14 | 2.76 2.67", "Zr3 | -0.15 -3.11 -2.34 | 0.00 0.01 -0.01 | 0.00 0.02 | 2.75 2.75"]}, "curves_in_HSE06": {"columns": "x | Q in u½Å | the cell's energy in eV above its own minimum, of F_O–Ta_Hf(0) | of F_O–Ta_Hf(-1). Brackets mark a point that the curve leaves out, as one charge's electrons are changing their state there or before it, and a dash one that wasn't obtained.", "points": ["-2.06 | -5.14 | 2.555 | –", "-1.48 | -3.68 | 1.382 | –", "-0.95 | -2.38 | 0.593 | –", "-0.45 | -1.13 | 0.137 | (0.749)", "0.00 | 0.00 | 0.000 | 0.553", "0.25 | 0.62 | 0.042 | 0.328", "0.50 | 1.25 | 0.171 | 0.151", "0.75 | 1.87 | 0.386 | 0.039", "1.00 | 2.50 | 0.690 | 0.000", "1.48 | 3.69 | 1.521 | 0.151", "1.95 | 4.86 | 2.660 | 0.611", "2.42 | 6.04 | 4.131 | 1.408", "2.91 | 7.27 | 5.970 | 2.607"]}, "host_crystal": {"primitive_cell_Å": ["0.0000 5.0511 0.0000", "-0.0077 0.0000 5.0781", "5.2654 0.0000 -0.0080"], "supercell_matrix": [[-2, 1, -1], [1, -2, -1], [-1, -2, 1]], "nearest_image_Å": 12.5, "means_over_directions_in_r²SCAN": {"optical_permittivity": 4.88, "static_permittivity": 23.6, "mean_longitudinal_optical_phonon_meV": 83}, "masses_of_one_band_and_valley_in_HSE06": {"electron": {"density_of_states": 1.8, "harmonic_mean": 1.8}, "hole": {"density_of_states": 2.5, "harmonic_mean": 1.7}}}, "notes_on_the_results": {"notes_with_values_in_HSE06_unless_they_name_another_method": ["F_O–Ta_Hf(0) is never the lowest charge (a negative U), by at least 0.02 eV: +1 and -2 are equal at 4.90 eV from the valence band's edge, though their lowest states and its own aren't all on one kind of site.", "In the search for starts F_O–Ta_Hf(0) had another spin within 0.1 eV, so its spin is undecided.", "This F_O–Ta_Hf(-1) lies 0.07 eV above the lowest that was found at that charge, which lies on site 3 of O's 4 kinds (2 Hf and 2 Zr at a mean 2.19 Å in the crystal). The level between the two charges' lowest states, which needs a change of site, is at 4.95 eV from the valence band's edge.", "F_O–Ta_Hf(-1) is never the lowest charge (a negative U), by at least 0.07 eV: +1 and -2 are equal at 4.90 eV from the valence band's edge, though their lowest states and its own aren't all on one kind of site."]}, "run_times": ["HSE06 relaxation and search for lower electronic states in our DFT code, 4 runs (144 atoms): 33 to 56 s each on one H100.", "HSE06 in our DFT code: both charges' relaxations, the points of both curves, and the searches for lower electronic states (144 atoms): 411 s on one H100.", "HSE06 relaxation of the perfect supercell, and band edges in the primitive cell, in our DFT code (144 atoms): 24 s on one H200.", "HSE06 electron–phonon couplings with the band edges in our DFT code (144 atoms): 153 s on one H100.", "DD-r²SCAN in our DFT code: both charges' relaxations, the points of both curves, and the searches for lower electronic states (144 atoms): 450 s on one H100.", "DD-r²SCAN relaxation of the perfect supercell, and band edges in the primitive cell, in our DFT code (144 atoms): 31 s on one H200.", "HISS in our DFT code: both charges' relaxations, the points of both curves, and the searches for lower electronic states (144 atoms): 520 s on one H100.", "HISS relaxation of the perfect supercell, and band edges in the primitive cell, in our DFT code (144 atoms): 34 s on one H200.", "r²SCAN in our DFT code: both charges' relaxations, the points of both curves, and the searches for lower electronic states (144 atoms): 1,534 s on 32 vCPUs (Intel Xeon 6975P-C).", "r²SCAN relaxation of the perfect supercell, and band edges in the primitive cell, in our DFT code (144 atoms): 30 s on 32 vCPUs (AMD EPYC)."]}